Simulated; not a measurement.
{"material": "amorphous SiO₂/largely crystalline HfO₂ with an oxide layer of 75% W and 25% Pb", "family": "dipole layers between amorphous silica and largely crystalline hafnia", "design": {"dopant": "Pb", "codopant": "W", "share": 75}, "added_cations_1e14_per_cm2": {"Pb": 1.81, "W": 5.44}, "method": "Learned potentials made this structure. NEP89 quenched the two films, and PET-MAD relaxed them, and then, with every mass set to 25 u, melted the middle of the stack at 5000 K, held it at 3200 K for 4.5 ps, cooled it to 1400 K in 9 ps and then to 100 K, and relaxed it. r²SCAN at 500 eV (PAW, Γ point, dipole correction) then relaxed it for up to 12 steps, towards 0.12 eV/Å. Atoms tagged 0 stayed where the potentials put them, and those tagged 2 moved as one body. The undoped stacks' and crystalline oxides' values were calculated beforehand in the DFT code, with the same PAW files. A threshold shift is the vacuum step of a blank, which is the same stack with a layer of HfO₂, less this stack's.", "check_against_measurements": "This method missed its check: for six elements, differences between mean shifts were 0.32 V off, where 0.25 was allowed and predicting no change gives 0.44. That supports a large change's direction, and not its size. The other quantities are unchecked. No measured shift was compared for Pb. No measured shift was compared for W.", "limits": "There is no silicon channel, gate metal or fixed charge, and the layer was put at the interface by hand. The potentials have no explicit long-range electrostatics. PET-MAD's energies favour large dipoles more than r²SCAN's do, so it probably exaggerates differences between layers. The slab's free faces can set its gap. The melt's height is fixed by an assumed volume for each oxide, which the added thickness mostly repeats.", "note": "This is one small glass. Its step scatters from glass to glass by 0.6 to 1.2 V, depending on the layer, so only the mean of many is a prediction. A state's shares are as the DFT code divides it among the atoms, and another division would give other shares.", "zero_of_the_shifts": "The blank only adds HfO₂ to HfO₂, which should shift nothing, yet its vacuum step lies 0.26 ± 0.05 V from that of the stack with no layer, for an unknown cause. So the zero of these shifts is unsure by about that much, and those from the blank were mostly more negative than the measured ones.", "threshold_shift_of_all_cells_V": {"mean": -0.523, "standard_error": 0.065, "cells": 128, "mean_from_the_stack_with_no_layer": -0.258}, "r2SCAN": {"vacuum_step_hafnia_less_silica_eV": 0.375, "slab_gap_eV": 2.394, "highest_filled_state_shares": {"O": 0.95, "Si": 0.0, "Hf": 0.04, "Pb": 0.0, "W": 0.0}, "lowest_empty_state_shares": {"O": 0.4, "Si": 0.0, "Hf": 0.01, "Pb": 0.09, "W": 0.49}, "threshold_shift_V": -1.997, "largest_force_left_eV_per_angstrom": 0.117, "dopants": {"Pb": {"effective_coordination_number": 2.9, "oxygen_bond_angstrom": 2.257, "share_of_its_oxygens_on_Si": 0.17, "share_of_its_oxygens_on_Hf": 0.17}, "W": {"effective_coordination_number": 3.91, "oxygen_bond_angstrom": 1.786, "share_of_its_oxygens_on_Si": 0.04, "share_of_its_oxygens_on_Hf": 0.61}}, "Si_O_Si_bridges": 47, "oxygens_on_one_Si": 2, "O_O_bonds": 0}, "structure_from_the_learned_potentials": {"cell_angstrom": [10.5, 10.5, 30.0], "elements": "O Si O Si O O O Si Si Si Si O O O O O O O Si O O O O O O O O Si Si O O O Si Si Si Si O O O O O Si O Si Si O O Si O O O Si Si Si O O Si O O O O O O O O O O Si Si O O Si O O O O Hf O Hf O Hf O O O O O O O Hf O O O O Hf O Hf Hf Hf Hf Hf O O O O O O O O Hf Hf O O O O O O O O Hf Hf O O Hf O Hf O O Hf O Hf O Hf O O Hf O Hf O Hf Hf O Hf O O O O O O O O O O O O O O Pb W W W O W O Pb W W O O O O O O", "tags": "1110001101110111100011001101110100101100111100011110000000010000010000011221121111111212211212212211222212111121112221121222222221121121221211221111111111111111111111111111", "positions_angstrom": [[8.574, 4.345, 11.397], [3.254, 2.074, 11.827], [6.933, 2.75, 9.655], [8.991, 2.382, 6.131], [5.299, 9.043, 7.03], [9.316, 6.219, 5.045], [2.177, 1.005, 12.451], [8.65, 0.572, 11.338], [4.609, 7.704, 7.613], [2.114, 4.732, 11.119], [6.169, 2.288, 12.516], [1.649, 0.019, 10.111], [9.418, 9.768, 7.392], [10.15, 1.034, 11.768], [7.115, 5.368, 9.584], [2.82, 6.199, 11.051], [4.357, 5.165, 9.327], [3.86, 3.095, 7.918], [1.38, 1.75, 6.49], [6.755, 5.609, 5.037], [2.876, 3.635, 12.069], [4.418, 7.716, 9.231], [10.026, 8.776, 5.044], [5.055, 3.831, 5.778], [6.144, 3.742, 11.78], [8.615, 0.848, 9.746], [8.08, 2.36, 7.485], [4.283, 6.475, 10.31], [9.743, 5.427, 11.058], [9.522, 6.943, 11.695], [10.437, 7.407, 7.243], [7.397, 1.304, 12.084], [5.292, 5.45, 5.711], [2.692, 6.386, 6.062], [2.651, 0.902, 9.181], [8.342, 5.941, 8.671], [5.32, 6.773, 11.481], [9.73, 5.6, 9.447], [0.071, 2.704, 6.403], [8.96, 0.892, 5.426], [1.987, 4.207, 9.571], [1.045, 0.184, 11.619], [0.602, 4.858, 11.657], [9.863, 8.479, 11.265], [9.948, 10.167, 5.894], [8.339, 5.241, 7.23], [8.464, 3.611, 5.212], [7.548, 1.546, 8.756], [8.565, 9.443, 11.585], [0.623, 9.156, 12.064], [4.708, 1.615, 12.385], [4.161, 2.634, 6.396], [5.199, 0.071, 7.545], [8.218, 5.172, 5.611], [0.951, 0.298, 5.892], [2.693, 2.35, 5.724], [10.4, 7.28, 5.612], [2.547, 5.174, 7.155], [3.906, 0.121, 8.523], [10.254, 8.582, 9.695], [8.208, 7.57, 8.512], [5.4, 6.366, 7.078], [3.919, 6.022, 5.028], [6.625, 0.3, 8.253], [1.715, 1.569, 8.053], [3.322, 1.923, 10.23], [4.995, 1.237, 6.419], [9.597, 8.398, 8.242], [3.162, 4.442, 8.483], [3.12, 7.67, 6.956], [1.366, 6.71, 5.21], [7.17, 4.076, 10.565], [3.906, 6.118, 19.14], [1.926, 9.712, 24.968], [1.927, 6.214, 24.972], [0.241, 4.494, 19.393], [9.285, 4.657, 20.892], [1.924, 2.711, 24.968], [4.551, 7.911, 20.738], [2.769, 7.314, 21.103], [4.57, 0.826, 20.798], [0.32, 6.017, 21.311], [6.703, 2.988, 16.735], [2.144, 3.475, 17.902], [9.079, 7.504, 18.506], [4.331, 4.464, 22.959], [3.59, 6.654, 16.043], [9.58, 4.47, 22.958], [3.076, 7.962, 24.544], [5.354, 2.636, 21.242], [5.512, 9.668, 21.371], [9.584, 7.962, 22.959], [8.5, 9.515, 20.541], [3.073, 0.962, 24.541], [6.852, 0.964, 23.155], [1.577, 2.835, 19.763], [0.49, 9.712, 23.439], [5.741, 6.214, 23.443], [3.653, 4.897, 17.549], [1.807, 6.149, 19.938], [9.577, 0.968, 22.956], [1.606, 4.464, 23.154], [9.617, 9.716, 24.907], [9.615, 2.716, 24.908], [5.38, 1.035, 18.828], [9.619, 6.214, 24.914], [4.945, 8.73, 17.197], [2.772, 4.262, 20.552], [0.302, 7.547, 17.371], [9.558, 0.855, 20.838], [6.856, 4.465, 23.153], [9.427, 0.028, 15.346], [0.04, 2.758, 21.272], [6.298, 2.566, 14.106], [4.327, 0.963, 22.958], [7.178, 6.213, 24.972], [4.368, 9.715, 24.916], [7.36, 4.297, 20.235], [7.163, 2.878, 18.83], [8.322, 0.964, 24.54], [0.608, 9.948, 21.14], [4.368, 6.211, 24.912], [8.327, 7.963, 24.543], [1.611, 7.963, 23.152], [3.073, 4.461, 24.542], [7.174, 2.716, 24.97], [6.858, 7.962, 23.154], [5.737, 2.715, 23.442], [7.177, 9.712, 24.969], [1.61, 9.993, 19.411], [1.667, 5.708, 14.114], [5.739, 9.712, 23.443], [7.952, 1.699, 20.202], [8.313, 6.552, 21.015], [0.488, 2.714, 23.439], [1.563, 5.908, 17.682], [8.325, 4.464, 24.542], [1.602, 0.963, 23.152], [4.82, 4.513, 20.603], [0.49, 6.215, 23.443], [5.524, 6.221, 21.344], [0.029, 4.216, 17.35], [4.333, 7.969, 22.961], [4.364, 2.713, 24.911], [1.058, 8.073, 15.534], [5.744, 5.688, 16.871], [7.13, 5.111, 14.722], [6.367, 7.921, 19.401], [3.149, 8.086, 13.464], [1.297, 7.984, 19.062], [7.516, 7.762, 16.346], [4.941, 0.715, 16.116], [2.684, 1.263, 20.331], [2.698, 0.31, 17.583], [4.282, 4.019, 15.652], [5.041, 3.803, 18.696], [5.164, 8.664, 12.507], [8.065, 7.908, 19.918], [6.054, 3.845, 15.391], [5.806, 7.387, 16.251], [0.201, 9.691, 17.635], [4.444, 0.022, 17.595], [0.296, 1.217, 19.152], [8.778, 6.667, 14.615], [9.808, 0.707, 16.876], [2.397, 7.127, 14.744], [8.256, 0.986, 17.634], [0.036, 2.347, 16.467], [5.643, 7.583, 14.508], [9.88, 5.888, 16.376], [3.693, 9.536, 19.583], [8.775, 3.744, 18.049]]}, "structure_after_r2SCAN": {"cell_angstrom": [10.5, 10.5, 30.0], "elements": "O Si O Si O O O Si Si Si Si O O O O O O O Si O O O O O O O O Si Si O O O Si Si Si Si O O O O O Si O Si Si O O Si O O O Si Si Si O O Si O O O O O O O O O O Si Si O O Si O O O O Hf O Hf O Hf O O O O O O O Hf O O O O Hf O Hf Hf Hf Hf Hf O O O O O O O O Hf Hf O O O O O O O O Hf Hf O O Hf O Hf O O Hf O Hf O Hf O O Hf O Hf O Hf Hf O Hf O O O O O O O O O O O O O O Pb W W W O W O Pb W W O O O O O O", "tags": "1110001101110111100011001101110100101100111100011110000000010000010000011221121111111212211212212211222212111121112221121222222221121121221211221111111111111111111111111111", "positions_angstrom": [[8.646, 4.315, 11.355], [3.328, 2.079, 11.874], [6.93, 2.746, 9.662], [8.991, 2.382, 6.131], [5.299, 9.043, 7.03], [9.316, 6.219, 5.045], [2.245, 0.995, 12.462], [8.692, 0.599, 11.345], [4.609, 7.704, 7.613], [2.16, 4.753, 11.139], [6.27, 2.348, 12.626], [1.664, 0.05, 10.118], [9.418, 9.768, 7.392], [10.197, 1.043, 11.771], [7.135, 5.348, 9.582], [2.903, 6.199, 11.073], [4.37, 5.162, 9.302], [3.86, 3.095, 7.918], [1.38, 1.75, 6.49], [6.755, 5.609, 5.037], [2.888, 3.631, 12.073], [4.449, 7.707, 9.229], [10.026, 8.776, 5.044], [5.055, 3.831, 5.778], [6.215, 3.763, 11.817], [8.631, 0.863, 9.748], [8.08, 2.36, 7.485], [4.352, 6.46, 10.312], [9.771, 5.45, 11.05], [9.51, 6.966, 11.672], [10.437, 7.407, 7.243], [7.44, 1.318, 12.097], [5.292, 5.45, 5.711], [2.692, 6.386, 6.062], [2.674, 0.928, 9.198], [8.342, 5.941, 8.671], [5.461, 6.682, 11.425], [9.746, 5.622, 9.435], [0.071, 2.704, 6.403], [8.96, 0.892, 5.426], [2.006, 4.212, 9.592], [1.095, 0.193, 11.641], [0.652, 4.954, 11.679], [9.898, 8.494, 11.26], [9.948, 10.167, 5.894], [8.339, 5.241, 7.23], [8.464, 3.611, 5.212], [7.55, 1.548, 8.764], [8.609, 9.467, 11.58], [0.668, 9.154, 12.055], [4.78, 1.716, 12.518], [4.161, 2.634, 6.396], [5.199, 0.071, 7.545], [8.218, 5.172, 5.611], [0.951, 0.298, 5.892], [2.693, 2.35, 5.724], [10.4, 7.28, 5.612], [2.547, 5.174, 7.155], [3.906, 0.121, 8.523], [10.271, 8.59, 9.683], [8.208, 7.57, 8.512], [5.4, 6.366, 7.078], [3.919, 6.022, 5.028], [6.625, 0.3, 8.253], [1.715, 1.569, 8.053], [3.408, 1.895, 10.27], [4.995, 1.237, 6.419], [9.597, 8.398, 8.242], [3.162, 4.442, 8.483], [3.12, 7.67, 6.956], [1.366, 6.71, 5.21], [7.21, 4.066, 10.577], [4.756, 6.332, 19.364], [2.79, 9.945, 25.231], [2.791, 6.447, 25.235], [0.991, 4.652, 19.622], [10.121, 4.877, 21.171], [2.788, 2.945, 25.231], [5.408, 8.149, 21.012], [3.612, 7.561, 21.337], [5.436, 1.072, 21.057], [1.177, 6.218, 21.55], [7.423, 3.058, 16.855], [2.965, 3.694, 18.172], [9.852, 7.834, 18.688], [5.195, 4.698, 23.221], [4.326, 6.806, 16.201], [10.445, 4.703, 23.22], [3.941, 8.196, 24.806], [6.221, 2.87, 21.489], [6.356, 9.91, 21.629], [10.448, 8.195, 23.222], [9.346, 9.768, 20.807], [3.937, 1.196, 24.804], [7.716, 1.198, 23.418], [2.421, 3.058, 20.038], [1.355, 9.945, 23.702], [6.606, 6.447, 23.706], [4.47, 5.077, 17.824], [2.655, 6.39, 20.197], [10.442, 1.202, 23.219], [2.47, 4.698, 23.417], [10.481, 9.949, 25.17], [10.479, 2.95, 25.171], [6.243, 1.21, 19.077], [10.483, 6.447, 25.177], [5.736, 8.855, 17.358], [3.634, 4.494, 20.777], [1.112, 7.792, 17.637], [10.419, 1.1, 21.101], [7.72, 4.699, 23.415], [10.263, 0.259, 15.581], [0.917, 2.986, 21.547], [6.619, 2.661, 14.168], [5.191, 1.197, 23.221], [8.042, 6.447, 25.234], [5.232, 9.948, 25.179], [8.217, 4.536, 20.406], [8.01, 3.102, 19.007], [9.187, 1.198, 24.803], [1.472, 10.19, 21.382], [5.232, 6.445, 25.174], [9.191, 8.196, 24.805], [2.475, 8.197, 23.415], [3.938, 4.695, 24.805], [8.039, 2.949, 25.232], [7.722, 8.196, 23.417], [6.602, 2.948, 23.705], [8.041, 9.946, 25.232], [2.462, 10.221, 19.656], [2.257, 5.784, 14.4], [6.603, 9.946, 23.706], [8.863, 2.002, 20.422], [9.188, 6.792, 21.219], [1.352, 2.948, 23.702], [2.354, 6.131, 17.952], [9.189, 4.698, 24.805], [2.466, 1.196, 23.414], [5.699, 4.745, 20.841], [1.354, 6.448, 23.705], [6.378, 6.455, 21.591], [0.849, 4.428, 17.592], [5.197, 8.203, 23.224], [5.229, 2.947, 25.174], [1.817, 8.245, 15.75], [6.531, 5.846, 16.993], [7.887, 5.087, 14.844], [7.197, 8.198, 19.668], [3.717, 8.114, 13.572], [2.116, 8.214, 19.309], [8.263, 7.894, 16.386], [5.802, 0.839, 16.38], [3.554, 1.488, 20.569], [3.563, 0.531, 17.838], [4.99, 4.19, 15.912], [5.895, 4.013, 18.919], [5.694, 8.528, 12.544], [8.898, 8.172, 20.162], [6.723, 3.912, 15.537], [6.544, 7.531, 16.349], [1.074, 9.923, 17.861], [5.294, 0.174, 17.869], [1.153, 1.443, 19.402], [9.587, 6.674, 14.852], [10.664, 0.93, 17.108], [3.065, 7.206, 14.95], [9.12, 1.202, 17.89], [0.9, 2.56, 16.708], [6.326, 7.632, 14.589], [10.684, 6.122, 16.648], [4.553, 9.736, 19.803], [9.531, 3.973, 18.109]]}, "run_times": ["melt and quench of 2 cells with the learned potential PET-MAD, 64 runs (172 atoms): 2,232 to 5,396 s each on 4 vCPUs (AMD EPYC, Intel Xeon).", "r²SCAN relaxation, 128 runs (172 atoms): 120 to 1,000 s each on 16 vCPUs (AMD EPYC, Intel Xeon).", "HSE06 single point, 4 runs (172 atoms): 479 to 562 s each on 16 vCPUs (AMD EPYC)."]}